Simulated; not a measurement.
{"formula": "Pd5BiTe", "space_group": "P4/mmm", "property": "orbital make-up of the electronic states", "method": {"name": "r²SCAN, with Löwdin's projections of the states", "program": "our DFT code", "known_error": "In our tests on 61 crystals, our DFT code and VASP agreed within 0.05 eV on a centre and 1 point on a share nine times in ten, but another choice of orbitals often changes a share by 10 to 60% of itself, and typically moves a centre by 0.1 eV, or by 0.3 for an early metal's d and 0.7 for a metal's p."}, "notes": ["Our DFT code projects the states on free atoms' orbitals, made orthogonal by Löwdin's method, and our own script averages over energy, so counts and shares are approximate.", "A shell's centre is the mean energy of the middle 80% of its filled states, over all its element's atoms, and its marks are the means around their 10% and 90% points. Its count includes its share of the bonds, so a formally empty shell has one too.", "Energies are from the Fermi level, and states are counted down to −12 eV, or −17 for Bi 6s, Bi 6p, Te 5s and Te 5p. A shell may have gaps between its marks, so its centre is a mean and needn't be a level. Weight in a distant band can pull a mark far out, and the centre too.", "Densities of states are of both spins, and are converged to about 5%, except beside narrow peaks and in dips. Those at the Fermi level are averaged over about 0.1 eV, so beside a steep edge they take in its tail.", "The rest of the states lies in shells that aren't named, such as most elements' outer s, or in no orbital, as between the atoms. Most metals' empty p shells aren't projected on, so their neighbours' counts and shares take in part of that weight.", "These states are calculated without spin–orbit coupling, which would split Bi 6p and Te 5p."], "structure": {"cell": {"a": 4.287, "c": 7.022}, "sites": [["Pd", "1a", 0, 0, 0], ["Pd", "4i", 0, 0.5, 0.2747], ["Bi", "1c", 0.5, 0.5, 0], ["Te", "1b", 0, 0, 0.5]], "relaxed_in": "r²SCAN", "starting_structure": "a calculated one from the Alexandria database"}, "values": {"filled_shells": {"Pd 4d": {"electrons_per_atom": 9.4, "centre_eV": -2.87, "lower_mark_eV": -4.8, "upper_mark_eV": -1.4}, "Bi 6s": {"electrons_per_atom": 1.7, "centre_eV": -11.42, "lower_mark_eV": -12.2, "upper_mark_eV": -3.9}, "Bi 6p": {"electrons_per_atom": 3.1, "centre_eV": -4.11, "lower_mark_eV": -5.9, "upper_mark_eV": -0.5}, "Te 5s": {"electrons_per_atom": 1.7, "centre_eV": -12.97, "lower_mark_eV": -13.5, "upper_mark_eV": -6.2}, "Te 5p": {"electrons_per_atom": 4.0, "centre_eV": -5.16, "lower_mark_eV": -6.6, "upper_mark_eV": -1.1}}, "states_at_the_fermi_level_per_eV_per_atom": 0.64, "mean_states_per_eV_per_atom_in_ranges_from_the_fermi_level": {"−1.5 to 0 eV": 0.71, "−0.3 to 0 eV": 0.7, "0 to 0.3 eV": 0.57, "0 to 1.5 eV": 0.41}, "shares_at_the_fermi_level_percent": {"Pd 4d": 50, "Bi 6p": 16, "Te 5p": 11, "Bi 6s": 4, "Te 5s": 4, "the rest": 14}, "states_at_the_fermi_level_per_eV_per_atom_of_its_element": {"Pd 4d": 0.45, "Bi 6s": 0.19, "Bi 6p": 0.73, "Te 5s": 0.19, "Te 5p": 0.51}}, "ground_state": {"method": "r²SCAN", "program": "our DFT code", "energy_above_hull_meV_per_atom": 41, "magnetic_order": "none"}, "notes_on_the_results": {"notes": ["Within 1.5 eV of the Fermi level the density of states, per eV and atom and averaged over about 0.1 eV, is highest (1.64) at −1.35 eV. Within 1.5 eV of the Fermi level it is lowest (0.19) at −0.80 eV."]}, "run_times": {"this_property": ["Our DFT code, r²SCAN single point with density of states (7 atoms, 320 k-points, 2,250-point k-mesh for the density of states): 40 s on 4 vCPUs (AMD EPYC)."]}}